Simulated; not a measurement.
{"formula": "Rb3ScSb2Se6", "space_group": "C2/m", "property": "electric field gradients and quadrupole couplings", "method": {"name": "r²SCAN+rVV10", "program": "dft", "known_error": "In our tests on 74 crystals, 83 quadrupole couplings of various elements lay typically 10% from the measured ones, and within 25% four times in five, though small ones can be far off."}, "notes": ["The gradients are for atoms at rest. Vzz is the tensor's principal value of largest size. A coupling is the size of eQVzz/h, for the isotope's tabulated quadrupole moment Q (Stone, IAEA, INDC(NDS)-0833, 2021). A site's number counts its element's sites in the structure's order.", "Spin–orbit coupling is left out, which can move the gradients at and beside Sb. In our tests it moved some heavy elements' by next to nothing, and Bi's in Bi₂Se₃ by over half.", "The remaining notes are on the crystal's structure and ground state.", "The gap in r²SCAN+rVV10 is typically 20 to 30% too narrow, by our tests."], "values": {"sites": {"Rb1": {"Vzz_1e21_V_per_m2": -5.82, "asymmetry": 0.09, "isotope": "87Rb", "quadrupole_coupling_size_MHz": 18.8, "highest_NQR_line_MHz": 9.41}, "Rb2": {"Vzz_1e21_V_per_m2": -5.79, "asymmetry": 0.06, "isotope": "87Rb", "quadrupole_coupling_size_MHz": 18.7, "highest_NQR_line_MHz": 9.35}, "Sc": {"Vzz_1e21_V_per_m2": 0.77, "asymmetry": 0.18, "isotope": "45Sc", "quadrupole_coupling_size_MHz": 4.11, "highest_NQR_line_MHz": 0.879}, "Sb": {"Vzz_1e21_V_per_m2": -0.94, "asymmetry": 0.04, "Vzz_axis": "at 56° to its shortest bond (to Se)", "isotope": "121Sb", "quadrupole_coupling_size_MHz": 12.3, "highest_NQR_line_MHz": 3.7}, "Se1": {"Vzz_1e21_V_per_m2": -13.0, "asymmetry": 0.02}, "Se2": {"Vzz_1e21_V_per_m2": -13.0, "asymmetry": 0.07}}}, "structure": {"cell": {"a": 7.195, "b": 12.463, "c": 8.206, "beta": 107.01}, "sites": [["Rb", "2a", 0, 0, 0], ["Rb", "4g", 0, 0.3284, 0], ["Sc", "2d", 0, 0.5, 0.5], ["Sb", "4h", 0, 0.1662, 0.5], ["Se", "4i", 0.2462, 0, 0.6956], ["Se", "8j", 0.2241, 0.3403, 0.6935]], "relaxed_in": "r²SCAN+rVV10", "starting_structure": "a calculated one from the Alexandria database"}, "ground_state": {"method": "r²SCAN+rVV10", "program": "dft", "energy_above_hull_meV_per_atom": 25, "magnetic_order": "none"}, "notes_on_the_results": {"notes": ["By Löwdin's projections, Sb's p orbital along the axis of Vzz holds 0.80 electrons, and the two across it 0.78 each on average. These counts move charge from anions to cations, so they compare only between sites with like neighbours, and to about 0.03 electron. In our tests an imbalance of under 0.2 electron followed the gradient poorly."]}, "run_times": {"this_property": ["r²SCAN+rVV10 single point with electric field gradients (12 atoms, 108 k-points): 15 s on 16 vCPUs (Intel Xeon).", "r²SCAN+rVV10 single point (12 atoms, 108 k-points): 18 s on 16 vCPUs (Intel Xeon).", "Together these used 8.8 vCPU-minutes."]}}